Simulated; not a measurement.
{"formula": "LaTi2Al20", "space_group": "Fd-3m", "property": "surface energy and work function", "of": {"face": "(1 0 0)", "terminations": ["4 Al, with Al at 0.68 Å beneath it as cut", "2 Al, with LaAl4 at 0.71 Å beneath it as cut"]}, "method": {"name": "r²SCAN on a slab", "program": "dft", "known_error": "In our r²SCAN tests, work functions were 0.2 eV too low on average and up to 0.7 (37 faces of 16 crystals), and five elements' mean surface energies within 21% of measurement; compounds' are untested."}, "notes": ["The surface stress is rough: in our test on one face of a metal, it went from 0.8 to 1.9 N/m with the mesh and the thickness.", "The slab's two sides differ, so its energy and stress are their means, and any pair of numbers is in the order of the terminations.", "The slab is bare and stoichiometric. A learned potential (PET-OMat) chose its cut and starting positions, from which r²SCAN relaxed it, with its middle held. A reconstruction may have been missed, and no other thickness was tried."], "structure": {"origin_choice": 2, "cell": {"a": 14.653}, "sites": [["La", "8a", 0.125, 0.125, 0.125], ["Ti", "16d", 0.5, 0.5, 0.5], ["Al", "16c", 0, 0, 0], ["Al", "48f", 0.4873, 0.125, 0.125], ["Al", "96g", 0.0589, 0.0589, 0.3262]], "relaxed_in": "r²SCAN", "starting_structure": "a measured one from the Crystallography Open Database", "slab": {"atoms": 92, "thickness_A": 14.7, "surface_cell": {"a": 10.36, "b": 10.36, "gamma": 90.0}}}, "values": {"mean_surface_energy_J_per_m2": 1.29, "work_function_eV": [4.35, 4.01], "mean_tensile_surface_stress_averaged_over_directions_N_per_m": 2.1, "outer_atoms_move_out_from_slab_middle_A": [{"Al": -0.1}, {"Al": -0.04}]}, "ground_state": {"method": "r²SCAN", "program": "dft", "energy_above_hull_meV_per_atom": 0, "magnetic_order": "none"}, "notes_on_the_results": {"notes": ["The cut breaks 35.4 Al–Al (2.73 to 3.14 Å), 9.3 La–Al (3.17 to 3.25 Å) and 5.6 Ti–Al (2.60 to 2.82 Å) bonds per nm², for the two new faces together.", "Another cut of this face gives 1.32 J/m², as the mean of its two sides."]}, "run_times": {"this_property": ["The learned potential PET-OMat, first guess at the structure, which DFT may not use (46 atoms): 7 s on 4 vCPUs (AMD EPYC).", "The learned potential PET-OMat, screening and relaxations of candidate slabs, 4 runs: from 66 s (at most 112 atoms, 1 face) to 4.0 min (at most 200 atoms, 4 faces) on 16 vCPUs, summing to 8.8 min.", "r²SCAN relaxation in a fixed cell, 5 runs (92 atoms, cell with vacuum): from 53 s (16 k-points, 5 steps) to 2.3 min (12 k-points, 6 steps) on 16 vCPUs (AMD EPYC), summing to 7.8 min.", "r²SCAN single point, 8 runs: from 49 s (46 atoms, 288 k-points) to 2.3 min (92 atoms, 24 k-points, cell with vacuum) on 16 vCPUs, summing to 12 min.", "Together these used 7.7 vCPU-hours.", "These runs were for 5 cuts of its faces together."]}}